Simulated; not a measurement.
{"material": "amorphous SiO₂/largely crystalline HfO₂ with an oxide layer of 50% Ca and 50% Ce, at 10.9×10¹⁴ cations/cm²", "family": "thinner and thicker dipole layers between amorphous silica and largely crystalline hafnia", "design": {"dopant": "Ca", "codopant": "Ce", "share": 50, "cations": 12}, "added_cations_1e14_per_cm2": {"Ca": 5.44, "Ce": 5.44}, "method": "Learned potentials made this structure. NEP89 quenched the two films, and PET-MAD relaxed them, and then, with every mass set to 25 u, melted the middle of the stack at 5000 K, held it at 3200 K for 4.5 ps, cooled it to 1400 K in 9 ps and then to 100 K, and relaxed it. r²SCAN at 500 eV (PAW, Γ point, dipole correction) then relaxed it for up to 12 steps, towards 0.12 eV/Å. Atoms tagged 0 stayed where the potentials put them, and those tagged 2 moved as one body. The undoped stacks' and crystalline oxides' values were calculated beforehand in the DFT code, with the same PAW files. A threshold shift is the vacuum step of a blank, which is the same stack with a layer of HfO₂, less this stack's. The blank's layer has as many cations as this one. What HSE06 adds to the blank is taken from a blank with eight. No cell was tested for whether bonds still join the silica to the hafnia.", "check_against_measurements": "At this dose the method failed its check. With La, Al and Y, mean shifts from the blank were 0.37 V off, where predicting no shift gives 0.29, though the three came out in the measured order. From the stack with no layer, which wasn't the check's zero, they were 0.20 V off. The measured values were interpolated or scaled from other doses, and the other elements and quantities are unchecked at this one. No measured shift was compared for Ca. No measured shift was compared for Ce.", "limits": "There is no silicon channel, gate metal or fixed charge, and the layer was put at the interface by hand. The potentials have no explicit long-range electrostatics. PET-MAD's energies favour large dipoles more than r²SCAN's do, so it probably exaggerates differences between layers. The slab's free faces can set its gap. The melt's height is fixed by an assumed volume for each oxide, which the added thickness mostly repeats.", "note": "This is one small glass. Its step scatters from glass to glass by 0.6 to 1.2 V, depending on the layer, so only the mean of many is a prediction. A state's shares are as the DFT code divides it among the atoms, and another division would give other shares.", "zero_of_the_shifts": "The blank only adds HfO₂ to HfO₂, which should shift nothing, yet its vacuum step lies 0.41 ± 0.05 V from that of the stack with no layer, for an unknown cause. So the zero of these shifts is unsure by about that much, and those from the blank were mostly more negative than the measured ones.", "threshold_shift_of_all_cells_V": {"mean": -0.842, "standard_error": 0.06, "cells": 122, "mean_from_the_stack_with_no_layer": -0.416}, "r2SCAN": {"vacuum_step_hafnia_less_silica_eV": -1.034, "slab_gap_eV": 1.285, "highest_filled_state_shares": {"O": 0.93, "Si": 0.0, "Hf": 0.04, "Ce": 0.01, "Ca": 0.02}, "lowest_empty_state_shares": {"O": 0.03, "Si": 0.0, "Hf": 0.0, "Ce": 0.97, "Ca": 0.0}, "threshold_shift_V": -0.653, "largest_force_left_eV_per_angstrom": 0.625, "dopants": {"Ca": {"effective_coordination_number": 5.23, "oxygen_bond_angstrom": 2.37, "share_of_its_oxygens_on_Si": 0.67, "share_of_its_oxygens_on_Hf": 0.33}, "Ce": {"effective_coordination_number": 5.18, "oxygen_bond_angstrom": 2.249, "share_of_its_oxygens_on_Si": 0.55, "share_of_its_oxygens_on_Hf": 0.48}}, "Si_O_Si_bridges": 36, "oxygens_on_one_Si": 24, "O_O_bonds": 0}, "structure_from_the_learned_potentials": {"cell_angstrom": [10.5, 10.5, 30.0], "elements": "O O O O O Si O Si O O O O Si O Si O Si O Si O O O O Si O Si Si Si O Si O O O Si O Si Si O Si Si O O Si O O Si O Si O O O O O O O Si Si O O O O Si O O O O O O Si O O Si O Hf O O O O Hf Hf O O Hf O O Hf O O Hf O Hf O O O O O Hf O Hf O O O O O O O Hf O O O Hf Hf Hf O O Hf O Hf Hf O O O Hf Hf Hf O O O O O O Hf Hf Hf O O Hf O O O O O O Hf O Ce O Ce Ce O Ca O O O Ca Ca Ce Ce O O O Ca O O O O O Ca O O O O Ca Ce", "tags": "000101110101011001100000000101101110000000101101110011000101111110111101122221211211221121212222121122221221211221121212221111222112111211111212111111111111111111111111111111", "positions_angstrom": [[1.98, 3.914, 7.801], [7.871, 2.614, 7.919], [5.545, 5.747, 6.423], [5.381, 8.191, 10.327], [4.013, 0.08, 5.843], [6.359, 5.078, 13.948], [5.803, 4.915, 10.354], [0.733, 4.585, 11.525], [9.98, 6.447, 5.042], [8.443, 4.341, 9.828], [4.756, 4.007, 8.191], [6.027, 2.15, 9.644], [0.583, 4.335, 8.531], [7.013, 10.076, 9.545], [1.317, 1.597, 11.944], [0.914, 9.46, 8.781], [7.845, 2.907, 6.304], [2.554, 2.017, 12.915], [2.12, 10.397, 9.371], [8.814, 4.104, 5.783], [8.344, 1.584, 5.469], [6.611, 7.559, 8.1], [1.002, 4.284, 5.388], [5.262, 9.753, 6.459], [1.362, 9.98, 6.267], [8.335, 0.04, 5.991], [10.143, 5.045, 5.882], [0.782, 0.2, 14.456], [5.351, 8.254, 5.836], [3.426, 2.624, 16.865], [2.168, 9.946, 14.879], [2.798, 0.661, 8.095], [9.164, 6.891, 14.234], [6.996, 1.029, 10.34], [5.444, 6.43, 13.894], [9.176, 7.733, 5.68], [5.084, 4.227, 6.621], [10.095, 8.07, 6.977], [2.203, 3.553, 6.213], [0.196, 9.522, 7.332], [6.27, 3.27, 6.053], [4.989, 9.603, 8.046], [5.853, 10.142, 15.83], [9.394, 0.018, 7.246], [8.511, 1.622, 10.216], [5.127, 3.527, 9.736], [2.123, 1.965, 5.908], [4.037, 8.734, 11.175], [6.596, 0.907, 11.889], [9.997, 4.41, 14.19], [6.756, 10.362, 6.33], [8.835, 9.25, 5.062], [4.298, 9.879, 12.295], [1.65, 0.945, 10.501], [10.26, 2.956, 8.704], [2.582, 0.539, 6.496], [6.294, 7.138, 6.553], [3.457, 7.461, 11.938], [7.734, 7.048, 5.872], [5.493, 3.828, 13.368], [7.659, 5.19, 12.864], [9.213, 5.561, 13.352], [9.939, 5.554, 11.873], [0.446, 2.971, 11.686], [0.529, 0.445, 12.839], [10.331, 5.324, 7.484], [4.015, 3.191, 10.849], [0.999, 4.964, 9.964], [8.749, 2.882, 9.234], [5.128, 5.913, 17.398], [3.7, 4.014, 5.805], [6.042, 8.882, 9.026], [4.993, 4.699, 20.542], [1.673, 7.301, 23.431], [5.17, 0.618, 24.958], [10.422, 0.932, 23.132], [5.17, 3.425, 24.896], [1.793, 9.938, 21.113], [8.674, 2.051, 23.426], [3.426, 3.432, 20.863], [4.592, 9.024, 16.082], [1.67, 0.618, 24.954], [3.371, 8.617, 20.721], [7.017, 2.452, 19.172], [5.174, 8.678, 24.905], [5.174, 7.302, 23.435], [4.659, 3.07, 17.801], [9.053, 0.626, 17.536], [3.424, 9.967, 24.53], [1.682, 7.443, 21.342], [10.424, 9.969, 24.528], [8.787, 4.912, 20.979], [3.422, 0.933, 23.138], [8.673, 5.866, 24.956], [5.168, 5.865, 24.958], [6.927, 8.71, 22.953], [10.486, 2.085, 17.061], [10.422, 6.185, 23.136], [8.64, 1.202, 19.455], [6.811, 7.613, 19.29], [1.671, 5.865, 24.952], [3.422, 6.185, 23.136], [1.669, 3.426, 24.891], [6.922, 6.186, 23.143], [10.213, 5.116, 18.869], [3.416, 3.455, 22.941], [10.42, 4.714, 24.521], [1.872, 3.058, 17.243], [10.422, 8.706, 22.95], [7.108, 5.072, 19.138], [0.016, 3.805, 20.652], [3.419, 4.715, 24.522], [5.171, 2.051, 23.429], [8.675, 2.338, 21.221], [1.903, 4.926, 12.595], [6.924, 9.968, 24.534], [4.98, 9.918, 20.763], [1.671, 2.05, 23.422], [6.68, 8.805, 20.887], [1.676, 8.676, 24.9], [8.671, 3.427, 24.895], [10.418, 3.456, 22.938], [2.756, 9.684, 16.917], [5.283, 6.248, 19.252], [0.11, 8.666, 20.918], [8.669, 7.75, 21.199], [6.921, 3.459, 22.943], [6.923, 0.936, 23.145], [8.674, 8.678, 24.908], [10.066, 9.763, 15.008], [1.527, 2.298, 21.331], [6.921, 4.716, 24.527], [6.954, 3.714, 20.764], [1.564, 0.794, 19.686], [1.885, 4.643, 20.247], [8.677, 0.619, 24.956], [8.672, 6.418, 19.433], [1.419, 8.126, 17.041], [5.268, 2.323, 21.28], [5.118, 7.443, 21.301], [0.016, 2.316, 19.212], [3.431, 8.709, 22.948], [10.424, 7.674, 19.187], [8.674, 7.304, 23.436], [0.654, 1.702, 15.144], [1.632, 6.087, 18.269], [10.089, 10.347, 19.988], [9.862, 9.034, 17.185], [4.795, 1.688, 12.883], [7.107, 5.012, 15.382], [8.456, 8.923, 13.525], [6.147, 0.307, 17.28], [5.413, 0.716, 14.682], [1.074, 0.243, 17.683], [9.407, 5.406, 16.176], [3.814, 8.354, 13.965], [7.612, 6.142, 10.579], [1.65, 3.897, 14.651], [3.112, 9.325, 10.004], [3.4, 7.14, 19.244], [1.294, 5.452, 16.183], [6.686, 3.769, 17.202], [7.08, 9.213, 15.315], [3.225, 1.932, 19.572], [9.054, 3.337, 16.911], [3.561, 1.012, 16.91], [3.548, 3.21, 15.334], [6.428, 7.142, 16.1], [3.145, 9.824, 18.964], [7.309, 10.358, 19.876], [8.055, 7.75, 11.504], [8.629, 7.182, 17.387], [4.09, 5.294, 11.963], [5.166, 0.968, 19.053]]}, "structure_after_r2SCAN": {"cell_angstrom": [10.5, 10.5, 30.0], "elements": "O O O O O Si O Si O O O O Si O Si O Si O Si O O O O Si O Si Si Si O Si O O O Si O Si Si O Si Si O O Si O O Si O Si O O O O O O O Si Si O O O O Si O O O O O O Si O O Si O Hf O O O O Hf Hf O O Hf O O Hf O O Hf O Hf O O O O O Hf O Hf O O O O O O O Hf O O O Hf Hf Hf O O Hf O Hf Hf O O O Hf Hf Hf O O O O O O Hf Hf Hf O O Hf O O O O O O Hf O Ce O Ce Ce O Ca O O O Ca Ca Ce Ce O O O Ca O O O O O Ca O O O O Ca Ce", "tags": "000101110101011001100000000101101110000000101101110011000101111110111101122221211211221121212222121122221221211221121212221111222112111211111212111111111111111111111111111111", "positions_angstrom": [[1.98, 3.914, 7.801], [7.871, 2.614, 7.919], [5.545, 5.747, 6.423], [5.237, 8.145, 10.242], [4.013, 0.08, 5.843], [5.87, 4.796, 13.726], [5.583, 4.746, 10.438], [0.382, 4.62, 11.548], [9.98, 6.447, 5.042], [8.398, 4.287, 9.85], [4.756, 4.007, 8.191], [5.941, 2.034, 9.682], [0.583, 4.335, 8.531], [7.034, 10.002, 9.515], [0.97, 1.594, 11.772], [0.914, 9.46, 8.781], [7.845, 2.907, 6.304], [2.227, 1.874, 12.768], [2.034, 10.501, 9.36], [8.814, 4.104, 5.783], [8.344, 1.584, 5.469], [6.611, 7.559, 8.1], [1.002, 4.284, 5.388], [5.262, 9.753, 6.459], [1.362, 9.98, 6.267], [8.335, 0.04, 5.991], [10.143, 5.045, 5.882], [0.144, -0.009, 14.036], [5.351, 8.254, 5.836], [2.531, 2.293, 16.875], [1.446, 9.651, 14.54], [2.798, 0.661, 8.095], [8.645, 6.888, 14.229], [6.966, 0.934, 10.337], [4.816, 6.04, 13.65], [9.176, 7.733, 5.68], [5.084, 4.227, 6.621], [10.095, 8.07, 6.977], [2.203, 3.553, 6.213], [0.196, 9.522, 7.332], [6.27, 3.27, 6.053], [4.989, 9.603, 8.046], [5.211, 9.823, 15.638], [9.394, 0.018, 7.246], [8.453, 1.592, 10.222], [4.995, 3.384, 9.707], [2.123, 1.965, 5.908], [3.914, 8.607, 11.131], [6.491, 0.634, 11.849], [9.43, 4.297, 14.102], [6.756, 10.362, 6.33], [8.835, 9.25, 5.062], [4.276, 9.411, 12.516], [1.348, 1.138, 10.274], [10.26, 2.956, 8.704], [2.582, 0.539, 6.496], [6.294, 7.138, 6.553], [3.106, 7.28, 11.532], [7.734, 7.048, 5.872], [5.138, 3.464, 13.146], [7.229, 5.154, 12.783], [8.76, 5.562, 13.334], [9.597, 5.599, 11.896], [0.1, 2.998, 11.693], [0.132, 0.351, 12.442], [10.331, 5.324, 7.484], [3.76, 2.969, 10.648], [0.853, 4.967, 10.016], [8.744, 2.849, 9.24], [4.246, 5.472, 17.009], [3.7, 4.014, 5.805], [6.016, 8.854, 9.021], [4.161, 4.196, 20.337], [0.737, 6.726, 23.044], [4.234, 0.043, 24.572], [9.486, 0.357, 22.746], [4.234, 2.85, 24.51], [0.884, 9.354, 20.72], [7.738, 1.476, 23.04], [2.559, 2.927, 20.434], [3.876, 8.782, 15.711], [0.734, 0.044, 24.567], [2.468, 8.056, 20.366], [6.082, 1.927, 18.81], [4.238, 8.104, 24.518], [4.238, 6.727, 23.049], [3.509, 2.903, 18.038], [8.299, -0.143, 17.161], [2.488, 9.392, 24.144], [0.735, 6.876, 20.916], [9.488, 9.394, 24.142], [7.835, 4.389, 20.647], [2.486, 0.358, 22.752], [7.737, 5.291, 24.57], [4.232, 5.29, 24.572], [5.991, 8.135, 22.567], [9.602, 1.441, 16.659], [9.486, 5.61, 22.75], [7.678, 0.634, 18.956], [5.882, 7.08, 18.871], [0.735, 5.29, 24.565], [2.486, 5.61, 22.75], [0.733, 2.851, 24.505], [5.986, 5.611, 22.757], [9.242, 4.569, 18.54], [2.48, 2.88, 22.555], [9.484, 4.14, 24.134], [0.917, 2.579, 16.975], [9.486, 8.131, 22.564], [6.212, 4.525, 18.735], [-0.965, 3.2, 20.308], [2.483, 4.14, 24.136], [4.235, 1.476, 23.043], [7.777, 1.803, 20.793], [1.52, 4.905, 12.674], [5.988, 9.393, 24.148], [4.081, 9.351, 20.517], [0.735, 1.475, 23.036], [5.781, 8.225, 20.526], [0.74, 8.102, 24.513], [7.735, 2.852, 24.508], [9.482, 2.881, 22.551], [1.97, 9.345, 16.599], [4.4, 5.653, 18.887], [-0.834, 8.165, 20.534], [7.738, 7.196, 20.811], [5.985, 2.884, 22.557], [5.987, 0.361, 22.758], [7.738, 8.103, 24.522], [9.315, 9.674, 14.491], [0.534, 1.752, 20.955], [5.985, 4.141, 24.141], [6.07, 3.182, 20.403], [0.568, 0.277, 19.381], [0.95, 4.075, 19.895], [7.741, 0.044, 24.569], [7.742, 5.902, 19.084], [0.621, 7.756, 16.584], [4.347, 1.747, 20.893], [4.218, 6.876, 20.913], [-0.942, 1.77, 18.789], [2.495, 8.134, 22.562], [9.516, 7.19, 18.782], [7.738, 6.73, 23.05], [0.011, 1.464, 14.776], [0.685, 5.656, 18.172], [9.131, 9.918, 19.803], [9.029, 8.326, 16.39], [4.465, 1.393, 12.698], [6.437, 4.652, 15.227], [7.515, 9.0, 13.185], [5.416, -0.074, 17.125], [5.028, 0.589, 14.592], [0.307, -0.191, 17.334], [8.544, 4.637, 16.156], [3.032, 7.84, 13.739], [7.343, 6.04, 10.468], [1.072, 3.63, 14.594], [3.13, 9.711, 10.216], [2.526, 6.551, 18.926], [0.508, 5.038, 16.126], [5.575, 3.191, 16.803], [6.441, 8.842, 15.197], [2.279, 1.267, 19.358], [8.032, 2.544, 16.584], [2.843, 0.7, 16.76], [2.944, 3.014, 15.446], [5.652, 6.762, 15.943], [2.363, 9.22, 18.598], [6.398, 9.842, 19.635], [7.746, 7.678, 11.368], [7.787, 6.606, 17.036], [3.638, 5.053, 11.753], [4.261, 0.398, 18.924]]}, "run_times": ["melt and quench of 2 cells with the learned potential PET-MAD, 64 runs (174 atoms): 2,897 to 6,172 s each on 4 vCPUs (AMD EPYC, Intel Xeon).", "r²SCAN relaxation, 128 runs (174 atoms): 492 to 6,508 s each on 16 vCPUs (AMD EPYC, Intel Xeon).", "HSE06 single point, 3 runs (174 atoms): 1,021 to 1,399 s each on 16 vCPUs (Intel Xeon)."]}